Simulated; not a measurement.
{"formula": "CoNb2O6", "space_group": "Pbcn", "property": "relaxed structure and ground state", "method": {"name": "LDA", "program": "dft", "in_general": "The crystal is relaxed with density functional theory in a plane-wave PAW code, using LDA, the local density approximation, with spin. DFT starts from a learned potential's guess (PET-MAD or PET-OMat) where that lies near the starting structure, and from the starting structure too where the guess goes far. A few collinear magnetic orders are tried wherever a moment survives, and the relaxation keeps the starting symmetry unless such an order lowers it. All this is at 0 K, for perfectly ordered crystals, without zero-point energy, spin–orbit coupling, a Hubbard U or long-range dispersion forces.", "caveats": ["The ground state's runs didn't search the filling of the open d or f shell, so a state of lower energy, perhaps with a gap, may have been missed.", "Its PAW files were made for PBE, and in tests two programs' LDA formation energies typically differed by 0.01 eV per atom, and by 0.02 in oxides."]}, "caution": "Some of these results are doubtful; see the notes after them.", "values": {"volume_Å3_per_atom": 10.28, "density_g_per_cm3": 6.12, "formation_energy_eV_per_atom": -2.521, "band_gap_eV": 0.0, "magnetic_order": "antiferromagnetic", "net_spin_moment_μB_per_formula_unit": 0.0, "largest_atomic_spin_moment_μB": 0.6}, "structure": {"cell": {"a": 13.581, "b": 5.501, "c": 4.952}, "sites": [["Co", "4c", 0, 0.1358, 0.25], ["Nb", "8d", 0.1564, 0.324, 0.7371], ["O", "8d", 0.0731, 0.1175, 0.927], ["O", "8d", 0.0881, 0.378, 0.4046], ["O", "8d", 0.2425, 0.3819, 0.0747]], "relaxed_in": "LDA", "starting_structure": "a measured one from the Crystallography Open Database", "before_relaxation": {"space_group": "Pbcn", "cell": {"a": 14.148, "b": 5.712, "c": 5.045}, "sites": [["Co", "4c", 0, 0.1818, 0.25], ["Nb", "8d", 0.1616, 0.3242, 0.7445], ["O", "8d", 0.0753, 0.1153, 0.8884], ["O", "8d", 0.0952, 0.3966, 0.4329], ["O", "8d", 0.2477, 0.3762, 0.0693]]}}, "measured": ["Measured at an unlisted temperature: a = 14.148 Å, b = 5.712 Å and c = 5.045 Å (Weitzel, Zeitschrift für Kristallographie 144, 238, 1976; COD 8103680). The relaxed volume is 9.3% smaller. In the measured cell, the relaxed fractional coordinates put every atom within 0.27 Å of its measured place."], "notes_on_the_results": {"notes": ["Relaxed CoNb₂O₆: space group Pbcn, 36 atoms in the primitive cell, 10.28 Å³ per atom, 6.12 g/cm³", "Neighbours: Co has 6 O (2 at 1.89, 2 at 1.92 and 2 at 1.95 Å) [CoO₆ octahedron, angles 81 to 94°]. Nb has 6 O at 1.86 to 2.15 Å [NbO₆ octahedron, uneven bonds, angles 78 to 106°]. O1 has 1 Nb at 1.86 Å and 2 Co at 1.89 and 1.92 Å. O2 has 2 Nb at 1.91 and 2.06 Å and 1 Co at 1.95 Å. O3 has 3 Nb (1 at 1.95, 1 at 2.07 and 1 at 2.15 Å). The shortest Co–Co distance is 2.89 Å, Nb–Nb 3.14 Å and Co–Nb 3.30 Å.", "Formation energy: −2.521 eV per atom, from ferromagnetic hcp Co (space group P6_3/mmc), bcc Nb (space group Im-3m) and O₂ molecules.", "Magnetism: undecided, since the lowest states are too close to rank with confidence. One has a net moment of 1.0 μB per formula unit, and the results here are for another, which is antiferromagnetic, with no net moment. Spins are parallel out to 5.50 Å, and opposed in all of the Co–Co pairs at 7.33 Å and in none at 7.40 Å. The spins form alternating (100) layers, 6.8 Å apart. The moments within atomic spheres, whose radii are about 0.4 of each atom's shortest bond and so grow with it, are Co ±0.60, Nb ±0.05 μB.", "This is the lowest state found from 23 collinear starts. On one structure close to the final one, rougher runs with fewer k-points give the states these energies in meV per Co, by the share of Co–Co pairs that are opposed: this order (none at 2.89 Å, none at 4.71 Å and all at 7.33 Å), −1.0; none at 2.89 Å, none at 4.71 Å and half at 7.33 Å, −0.7; parallel, 0; none at 2.89 Å, all at 4.71 Å and half at 7.33 Å, +5.1; all at 2.89 Å, none at 4.71 Å and half at 7.33 Å, +31. With each relaxed and with the full k-points, this state lies 1.0 meV per Co below parallel spins. The list leaves out further states, from +33 up.", "One state with high spins, which needn't be the lowest such, was run with the full k-points, and lies 9.2 meV per atom higher, with 10.67 Å³ per atom and moments of up to 2.34 μB within atomic spheres.", "Band gap (LDA): none, or under 0.05 eV, as the valence and conduction bands touch or nearly do. They are at most 0.04 eV apart, and the search goes no further. The density of states at the Fermi level, averaged over about 0.1 eV, is 0.19 per eV per atom."]}, "run_times": {"this_calculation": ["The learned potential PET-OMat, first guess at the structure, which DFT may not use (36 atoms): 11 s on 4 vCPUs (Intel Xeon).", "LDA single point, 14 runs: from 17 s (36 atoms, 24 k-points, spin-polarised) to 12 min (72 atoms, 30 k-points, spin-polarised, light settings) on 4 vCPUs, summing to 53 min.", "LDA single point, 19 runs: from 11 s (36 atoms, 72 k-points, spin-polarised, light settings) to 11 min (144 atoms, 3×3×3 k-mesh, spin-polarised, light settings) on 16 vCPUs, summing to 24 min.", "LDA relaxation, 2 runs (36 atoms, 100 k-points, 7 steps): 89 s (spin-polarised) and 2.4 min on 16 vCPUs (Intel Xeon).", "LDA relaxation (36 atoms, 100 k-points, spin-polarised, 8 steps): 3.0 min on 4 vCPUs (Intel Xeon).", "LDA single point with band energies, 2 runs (36 atoms, 240 k-points, spin-polarised): 1.8 min (bands at 70 k-points) and 5.0 min (bands at 193 k-points) on 16 vCPUs (Intel Xeon).", "Together these used 13 vCPU-hours."]}}